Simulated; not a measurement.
{"fragment": "CH3CH(CH2)CH3", "formula": "C4H9", "abbreviations": {"CH3CH(CH2)CH3": "isobutyl, C4H9"}, "face": "RhAl(110)", "about": "Part of a network of reactions for the thermal atomic layer deposition of RhAl on itself. The slab was cut from the crystal at rev-vdW-DF2's lattice (a = 2.990 Å), and is 6.4 Å thick, with its lowest 50% of atoms held and Al and Rh outermost. In rev-vdW-DF2 it had the lowest surface energy of 8 endings of 5 low-index faces that aren't polar, each in its smallest cell, at chemical potentials midway between those of the film's equilibria with its two neighbouring solids. In rev-vdW-DF2's tests of this slab with Cl, CO and an adatom, a finer k-mesh than the energies' moved an energy of adsorption by up to 0.04 eV (2.3%), a wider cell (where the site was the same) by 0.009 eV (0.5%), and more held layers by 0.06 eV (3.7%), where the percentages are of those energies' mean size.", "method": "Plane-wave PAW DFT. rev-vdW-DF2 made the structures and vibrations, from starts that learned potentials proposed, and r²SCAN+rVV10, optB88-vdW and RPBE are single points on those structures. optB88-vdW is close kin to rev-vdW-DF2, so their agreement shows little, and RPBE has no dispersion, so it binds large fragments too weakly. A star marks what is adsorbed. Each fragment is alone in its cell on a clean face, where a film that grows is crowded and rough. Energies are electronic, with no zero-point energy unless they say so. The slab is Al32Rh32, with its lowest 32 atoms held, in a cell of 1.01 nm² by 25 Å, with a dipole correction. Its k-mesh is 2×2 shifted for structures and 3×3 for energies, which are extrapolated from a Gaussian smearing of 0.2 eV. Each energy had a search for lower electronic states. rev-vdW-DF2's also tested for a magnet, and the other methods have spin only where it found one. Free molecules and solids were relaxed in rev-vdW-DF2 too, in cells and meshes of their own, and each method has one cutoff for them and the slab. Atoms count as bonded within 1.22 times the sum of their covalent radii plus 0.1 Å, and hollows of different stacking aren't told apart. Wavenumbers are with the slab held still, so by the reduced mass the stretch of a bond to one of its atoms is too low, by up to about half where that atom is much the lighter.", "search": "The learned potential PET-MAD relaxed 112 starts, which were made by docking it at random sites. It then tried 64 changes to the lowest. Another learned potential relaxed 144 more starts. DFT relaxed 5 of the proposed structures.", "known_errors": ["Against 9 binding energies of H, O and small molecules on Ru, Rh and Ir, derived from measurements, the mean absolute error was 0.33 eV (29% of the mean size) in rev-vdW-DF2, 0.49 (43%) in r²SCAN+rVV10, 0.33 (29%) in optB88-vdW and 0.29 (25%) in RPBE. In rev-vdW-DF2, all of them were too strong. RPBE's error is mostly that of NH₃ and two alkanes, which it binds too weakly or not at all. In rev-vdW-DF2, 7 differences between them of over 0.2 eV (0.61 on average) were 25% off, and 100% had the right sign. So rev-vdW-DF2 missed our pass mark (0.2 eV and 25%, with differences under 50% off and 85% right in sign). Trends between faces are barely tested. No measured case had a halogen, a precursor or a large ligand, or was on Mo or a compound.", "A random 75 early fragments were searched again, about three times as hard and from another seed. In rev-vdW-DF2 that found a state over 0.1 eV lower (3% of a mean formation energy) in 6 of them, by at most 0.8 eV. The larger ones among them had had about 50 to 65 starts on PET-MAD, where later ones have 112."], "formation_energy_eV": {"reaction": "4 CH4(g) → CH3CH(CH2)CH3* + 3.5 H2(g)", "rev-vdW-DF2": 2.28, "r²SCAN+rVV10": 2.52, "optB88-vdW": 2.26, "RPBE": 3.58, "range": "1.32 eV, 50% of their mean size (0.26 eV without RPBE)", "signs": "agree"}, "in_rev-vdW-DF2": {"bonded": "C to 1 Rh", "bonds_to_the_slab_Å": {"C1–Rh(s)": [2.2]}, "own_bonds_Å": {"C1–C4": 1.53, "C4–C6": 1.52, "C4–C10": 1.54}, "bader_charge_e": -0.2, "bader_charges_e": {"C1": -0.15, "C4": 0.08, "C6": 0.01, "C10": 0.02}, "work_function_eV": {"clean": 5.05, "with_it": 4.66}, "d_band_centre_of_the_bonded_atoms_when_clean_eV": -1.61, "largest_move_of_a_slab_atom_Å": 0.14, "wavenumbers_cm-1": "12 57 78 116 162 220 232 275 379 405 532 652 799 866 915 938 991 1035 1112 1131 1174 1270 1291 1318 1352 1355 1399 1424 1441 1443 2651 2818 2915 2930 2949 2968 2994 3005 3006", "poses_and_their_eV_above_it_on_the_structures_mesh": [["C to 1 Rh", 0.0], ["C to 1 Rh; H to 1 Rh", 0.07], ["C to 1 Al and 1 Rh", 0.14], ["C to 1 Al", 0.23]], "structure_Å": "C1 0.00 0.00 2.15; H2 -0.87 -0.62 2.40; H3 0.88 -0.57 2.48; C4 -0.06 1.30 2.96; H5 -0.86 1.96 2.55; C6 1.25 2.07 2.97; H7 1.18 3.00 3.57; H8 1.55 2.39 1.94; H9 2.07 1.46 3.36; C10 -0.48 0.98 4.41; H11 0.26 0.31 4.88; H12 -0.55 1.89 5.02; H13 -1.45 0.47 4.44; Rh(s) 0.02 0.06 -0.05"}, "run_times": ["a search for a fragment's poses with the learned potential PET-MAD (77 atoms): 442 s on 16 vCPUs (Intel Xeon).", "relaxations with a learned potential, and not DFT (77 atoms): 20 s on one shared H100.", "rev-vdW-DF2 relaxation of a slab, 6 runs (64 to 77 atoms): 21 to 208 s each on 16 vCPUs (AMD EPYC, Intel Xeon).", "rev-vdW-DF2 single point on a slab, with a search for lower electronic states, 3 runs (64 to 77 atoms): 12 to 232 s each on 16 vCPUs (AMD EPYC).", "r²SCAN+rVV10 single point on a slab, with a search for lower electronic states, 2 runs (64 to 77 atoms): 72 to 197 s each on 16 vCPUs (AMD EPYC, Intel Xeon).", "optB88-vdW single point on a slab, with a search for lower electronic states, 2 runs (64 to 77 atoms): 21 to 37 s each on 16 vCPUs (AMD EPYC).", "RPBE single point on a slab, with a search for lower electronic states, 2 runs (64 to 77 atoms): 18 to 30 s each on 16 vCPUs (AMD EPYC).", "rev-vdW-DF2 force constants of an adsorbate by finite differences in the DFT code, 3 runs (77 atoms): 216 to 264 s each on 16 vCPUs (AMD EPYC)."]}